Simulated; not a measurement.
{"formula": "ZrIr7", "space_group": "Fm-3m", "property": "electric field gradients and quadrupole couplings", "method": {"name": "r²SCAN", "program": "dft", "known_error": "These runs use's own PAW data, which differ from the ground state's."}, "notes": ["The gradients are for atoms at rest. Vzz is the tensor's principal value of largest size. A coupling is the size of eQVzz/h, for the isotope's tabulated quadrupole moment Q (Stone, IAEA, INDC(NDS)-0833, 2021). A site's number counts its element's sites in the structure's order.", "Spin–orbit coupling is left out, which can move the gradients at and beside Ir. In our tests it moved some heavy elements' by next to nothing, and Bi's in Bi₂Se₃ by over half."], "caution": "Some of these results are doubtful; see the notes after them.", "values": {"sites": {"Zr": {"Vzz_1e21_V_per_m2": 0.0}, "Ir1": {"Vzz_1e21_V_per_m2": 0.0}, "Ir2": {"Vzz_1e21_V_per_m2": 4.22, "asymmetry": 0.92, "Vzz_axis": "along ⟨110⟩ (towards a neighbouring Ir)", "isotope": "191Ir", "quadrupole_coupling_size_MHz": 83.3, "highest_NQR_line_MHz": 47.2}}}, "structure": {"cell": {"a": 7.796}, "sites": [["Zr", "4a", 0, 0, 0], ["Ir", "4b", 0.5, 0.5, 0.5], ["Ir", "24d", 0, 0.25, 0.25]], "relaxed_in": "r²SCAN", "starting_structure": "a calculated one from the Alexandria database"}, "ground_state": {"method": "r²SCAN", "program": "dft", "energy_above_hull_meV_per_atom": 13, "magnetic_order": "none"}, "notes_on_the_results": {"notes": ["By Löwdin's projections in the DFT code, Ir2's d orbitals hold 7.91 electrons, and dxy + dx²−y² − (dxz + dyz)/2 − dz² is +0.11, with z along the axis of Vzz. These counts move charge from anions to cations, so they compare only between sites with like neighbours, and to about 0.03 electron. A positive imbalance makes Vzz more positive, but uneven p orbitals, which aren't counted, often outweigh it.", "The gradient at Ir2 is less sure than the known error says.", "Where the asymmetry is near 1, Vzz's sign and axis say little."]}, "run_times": {"this_property": ["r²SCAN single point with electric field gradients (8 atoms, 15×15×15 k-mesh): 34 s on 4 vCPUs (Intel Xeon).", "r²SCAN single point with electric field gradients on a coarser k-mesh as a check (8 atoms, 12×12×12 k-mesh): 34 s on 4 vCPUs (Intel Xeon).", "r²SCAN single point (8 atoms, 9×9×9 k-mesh): 11 s on 4 vCPUs (AMD EPYC).", "Together these used 5.3 vCPU-minutes."]}}